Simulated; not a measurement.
{"material": "amorphous Sc₀.₈Ta₀.₂O₁.₇ on InAs", "family": "amorphous insulators on silicon, germanium and other cubic channels", "design": {"channel": "InAs", "host": "Sc", "guest": "Ta", "share": 0.2, "nitrogen": 0}, "what": "one periodic stack of amorphous Sc₀.₈Ta₀.₂O₁.₇ and InAs(001), with two interfaces", "formula": "In48Sc48Ta12As40O114", "method": "A stack is periodic, with two abrupt interfaces on InAs(001), and has no native oxide, interlayer, hydrogen or fixed charge. Both of the channel's faces end in In. The insulator has just enough extra anions to take the electrons of the faces' cut bonds. The insulator was melted and quenched between the faces by the learned potential PET-MAD, with every mass set to 25 u, under restraints that keep the channel whole, its back bonds free of anions, the anions apart and the film unpolarised. Then r²SCAN relaxed it for up to about eight steps at one k-point, with the channel's inner planes held, and lined up the two sides by the potentials at their atoms. The insulator's edges are medians over 5 cells of the glass alone, which PET-MAD quenched and r²SCAN relaxed. They are from PBE0 with 1/ε∞ of exact exchange, in one snapshot of PET-MAD's zero-point and 300 K vibrations. The channel's edges are HSE06's at r²SCAN's lattice, with the valence edge raised as spin–orbit coupling raises r²SCAN's. The code is our DFT code, but for the channel's lattice and spin–orbit shift and the glass's ε∞, which are VASP's.", "check_against_measurements": {"summary": "This method failed its check, against internal photoemission from one group on 12 channels and photoemission from seven groups on silicon. Between channels, a change in the insulator's conduction edge over the channel's valence edge was 0.68 eV off (root mean square), where 0.5 was allowed and predicting no change gives 0.70. A change of insulator was 0.69 eV off for electrons, against 0.64, and 0.87 for holes, against 0.92. Without silica, both were about twice as far off as predicting no change. Against internal photoemission, the conduction edges of insulators other than silica lay 0.5 eV too low on silicon, on average, and 0.5 eV too high on germanium. Barriers for holes were 0.7 eV too high on average, and Al₂O₃'s and HfO₂'s on silicon 0.9 to 2.3 eV too high. Nine of the alloy channels weren't compared, SiGe among them. The channel's gap, which the barrier for electrons subtracts, is unchecked, as are the density, the permittivity and the bonds.", "properties": {}}, "caveats": ["The potential feels no long-range field, and it sets where the ions near the interface end up, and so the interface's dipole. Melting eight pairs again in r²SCAN moved their mean barriers by up to 0.7 eV, and the standard errors leave that out.", "A stack has a gap if r²SCAN gives it over 0.3 eV at its one k-point. The others are averaged in, and the mean is unsound if they are the majority.", "By our own rule, a cell is partly crystallised if its cations' strongest Bragg peak is over half a perfect crystal's. Glassy ones have 0.15 to 0.4 of it, and some lie between.", "The hybrid's gaps of these glasses can miss those of real films by about 2 eV either way. Silica's is 9.9 eV against a measured 8.9 (Afanas'ev and Stesmans, 2000)."], "this_stack": {"electron_barrier_ev": 3.405, "hole_barrier_ev": 2.166, "r2scan_gap_at_one_k_point_ev": 1.177}, "mean_of_all_stacks": {"electron_barrier_ev": 3.266, "hole_barrier_ev": 2.305, "percent_with_a_gap": 100.0}, "partly_crystallised": false, "strongest_bragg_peak_of_the_cations": 0.178, "mean_atom_of_the_channel_faces": {"bonds_to_insulator_anions": 2.188, "bonds_to_insulator_cations": 0.312, "bonds_along_the_face": 0.0, "share_with_under_four_bonds": 0.0}, "largest_force_left_ev_angstrom": 0.091, "quench_ps": 13.8, "structure_from_learned_potential": {"lattice_angstrom": [[12.219, 0.0, 0.0], [0.0, 12.219, 0.0], [0.0, 0.0, 34.497]], "sites_fractional": [["In", 0.0357, 0.9876, 0.4542], ["In", 0.2512, 0.2576, 0.4376], ["In", 0.0135, 0.5451, 0.4421], ["In", 0.2601, 0.7401, 0.4411], ["In", 0.5326, 0.0249, 0.4448], ["In", 0.7461, 0.2346, 0.4331], ["In", 0.4766, 0.4576, 0.4346], ["In", 0.7752, 0.8115, 0.4548], ["As", 0.1156, 0.3873, 0.4004], ["As", 0.3841, 0.1265, 0.3996], ["As", 0.1378, 0.8757, 0.4002], ["As", 0.386, 0.6217, 0.3971], ["As", 0.6301, 0.3714, 0.3926], ["As", 0.8955, 0.1122, 0.4022], ["As", 0.6347, 0.8822, 0.4002], ["As", 0.8646, 0.6498, 0.4032], ["In", 0.9991, 0.2506, 0.3557], ["In", 0.2558, 0.0047, 0.3548], ["In", 0.0027, 0.7531, 0.3554], ["In", 0.2485, 0.5021, 0.3543], ["In", 0.4989, 0.2473, 0.3517], ["In", 0.7587, 0.006, 0.3546], ["In", 0.5081, 0.7559, 0.3545], ["In", 0.758, 0.5104, 0.3545], ["As", 0.125, 0.125, 0.3099], ["As", 0.375, 0.375, 0.3099], ["As", 0.125, 0.625, 0.3099], ["As", 0.375, 0.875, 0.3099], ["As", 0.625, 0.125, 0.3099], ["As", 0.875, 0.375, 0.3099], ["As", 0.625, 0.625, 0.3099], ["As", 0.875, 0.875, 0.3099], ["In", 0.0, 0.0, 0.2656], ["In", 0.25, 0.25, 0.2656], ["In", 0.0, 0.5, 0.2656], ["In", 0.25, 0.75, 0.2656], ["In", 0.5, 0.0, 0.2656], ["In", 0.75, 0.25, 0.2656], ["In", 0.5, 0.5, 0.2656], ["In", 0.75, 0.75, 0.2656], ["As", 0.125, 0.375, 0.2214], ["As", 0.375, 0.125, 0.2214], ["As", 0.125, 0.875, 0.2214], ["As", 0.375, 0.625, 0.2214], ["As", 0.625, 0.375, 0.2214], ["As", 0.875, 0.125, 0.2214], ["As", 0.625, 0.875, 0.2214], ["As", 0.875, 0.625, 0.2214], ["In", 0.0, 0.25, 0.1771], ["In", 0.25, 0.0, 0.1771], ["In", 0.0, 0.75, 0.1771], ["In", 0.25, 0.5, 0.1771], ["In", 0.5, 0.25, 0.1771], ["In", 0.75, 0.0, 0.1771], ["In", 0.5, 0.75, 0.1771], ["In", 0.75, 0.5, 0.1771], ["As", 0.125, 0.125, 0.1328], ["As", 0.375, 0.375, 0.1328], ["As", 0.125, 0.625, 0.1328], ["As", 0.375, 0.875, 0.1328], ["As", 0.625, 0.125, 0.1328], ["As", 0.875, 0.375, 0.1328], ["As", 0.625, 0.625, 0.1328], ["As", 0.875, 0.875, 0.1328], ["In", 0.0038, 0.9937, 0.0916], ["In", 0.2532, 0.2489, 0.0864], ["In", 0.9974, 0.4995, 0.0873], ["In", 0.2497, 0.7543, 0.0907], ["In", 0.4963, 0.0012, 0.086], ["In", 0.7508, 0.2483, 0.0886], ["In", 0.5118, 0.4876, 0.0897], ["In", 0.7605, 0.7439, 0.0869], ["As", 0.1286, 0.3803, 0.0424], ["As", 0.3658, 0.1243, 0.0344], ["As", 0.1252, 0.8769, 0.0459], ["As", 0.3868, 0.6291, 0.0543], ["As", 0.631, 0.3671, 0.0417], ["As", 0.8862, 0.1217, 0.0488], ["As", 0.6371, 0.8792, 0.0447], ["As", 0.882, 0.6171, 0.0364], ["In", 0.0012, 0.2478, 0.003], ["In", 0.2025, 0.0186, 0.9944], ["In", 0.0391, 0.7315, 0.9989], ["In", 0.261, 0.5203, 0.0081], ["In", 0.4765, 0.2796, 0.9961], ["In", 0.7538, 0.0193, 0.0032], ["In", 0.5391, 0.7168, 0.0108], ["In", 0.7582, 0.4828, 0.991], ["Sc", 0.8791, 0.2969, 0.6759], ["O", 0.6048, 0.4345, 0.7786], ["O", 0.5917, 0.3731, 0.8555], ["Ta", 0.8343, 0.568, 0.7203], ["O", 0.4916, 0.3944, 0.6995], ["Sc", 0.491, 0.4968, 0.9492], ["Sc", 0.1446, 0.8568, 0.7753], ["Sc", 0.1395, 0.8936, 0.6759], ["Sc", 0.4202, 0.3087, 0.657], ["O", 0.4529, 0.9488, 0.4914], ["Sc", 0.5752, 0.6046, 0.7852], ["O", 0.3691, 0.1415, 0.7478], ["O", 0.6216, 0.2357, 0.7525], ["O", 0.5199, 0.8654, 0.6393], ["Sc", 0.3709, 0.5278, 0.7065], ["Sc", 0.1333, 0.6281, 0.7122], ["Sc", 0.4007, 0.681, 0.5408], ["O", 0.0318, 0.3703, 0.6697], ["O", 0.3621, 0.2682, 0.8785], ["O", 0.2375, 0.4334, 0.8309], ["O", 0.4192, 0.9484, 0.835], ["O", 0.0656, 0.0173, 0.7546], ["O", 0.8267, 0.4021, 0.6339], ["O", 0.761, 0.0033, 0.8698], ["Sc", 0.9063, 0.9203, 0.8341], ["Ta", 0.6895, 0.2192, 0.5193], ["Sc", 0.1607, 0.1167, 0.5166], ["O", 0.9184, 0.7869, 0.5491], ["O", 0.5033, 0.0745, 0.6875], ["Ta", 0.8798, 0.6412, 0.5381], ["O", 0.0559, 0.6267, 0.6561], ["Sc", 0.6298, 0.5937, 0.5195], ["Ta", 0.3987, 0.0084, 0.7208], ["Ta", 0.9148, 0.0568, 0.7461], ["Sc", 0.6583, 0.8078, 0.6146], ["O", 0.7643, 0.3144, 0.4879], ["O", 0.1259, 0.237, 0.8777], ["O", 0.9877, 0.375, 0.5788], ["Sc", 0.6818, 0.4891, 0.8796], ["O", 0.8984, 0.1906, 0.7249], ["O", 0.3803, 0.422, 0.9847], ["O", 0.6969, 0.2616, 0.6791], ["O", 0.2488, 0.5485, 0.7488], ["O", 0.5733, 0.8031, 0.8793], ["O", 0.3208, 0.3073, 0.5541], ["O", 0.262, 0.7457, 0.7974], ["O", 0.1558, 0.494, 0.6014], ["O", 0.1565, 0.2514, 0.6188], ["O", 0.2773, 0.3927, 0.6862], ["Sc", 0.2282, 0.0953, 0.619], ["O", 0.7644, 0.8573, 0.8053], ["Sc", 0.7534, 0.5389, 0.6141], ["O", 0.7575, 0.5443, 0.5532], ["Sc", 0.8876, 0.8794, 0.9192], ["Sc", 0.455, 0.9224, 0.8873], ["Sc", 0.4343, 0.176, 0.5598], ["Ta", 0.4889, 0.5552, 0.615], ["Ta", 0.305, 0.7583, 0.9481], ["O", 0.7476, 0.2711, 0.5693], ["O", 0.3624, 0.3633, 0.4669], ["O", 0.6928, 0.8794, 0.5656], ["Sc", 0.7797, 0.2738, 0.9378], ["O", 0.4351, 0.6056, 0.8258], ["Sc", 0.3604, 0.8659, 0.6126], ["O", 0.7757, 0.6808, 0.4978], ["Sc", 0.7656, 0.914, 0.6875], ["O", 0.6307, 0.6535, 0.6089], ["O", 0.722, 0.6173, 0.7516], ["O", 0.1423, 0.634, 0.4613], ["Ta", 0.6225, 0.297, 0.8062], ["O", 0.0872, 0.1272, 0.9667], ["O", 0.3166, 0.092, 0.5307], ["O", 0.5144, 0.9973, 0.7664], ["O", 0.1229, 0.7896, 0.7223], ["Sc", 0.6534, 0.1262, 0.7082], ["O", 0.9759, 0.5932, 0.7356], ["Sc", 0.6458, 0.8972, 0.7664], ["O", 0.6911, 0.6207, 0.8379], ["Sc", 0.0703, 0.8724, 0.5708], ["O", 0.3489, 0.7943, 0.8954], ["Sc", 0.202, 0.1118, 0.7542], ["Sc", 0.1649, 0.634, 0.5199], ["O", 0.8053, 0.4184, 0.7173], ["O", 0.7504, 0.0137, 0.7392], ["O", 0.1384, 0.144, 0.4612], ["O", 0.1427, 0.7199, 0.5687], ["O", 0.0228, 0.8474, 0.8094], ["O", 0.5991, 0.5771, 0.9839], ["O", 0.9008, 0.205, 0.9041], ["Sc", 0.4088, 0.0878, 0.8033], ["O", 0.4178, 0.851, 0.5577], ["O", 0.486, 0.6133, 0.6666], ["O", 0.57, 0.7788, 0.7996], ["O", 0.8236, 0.7895, 0.8739], ["O", 0.3015, 0.1952, 0.6618], ["Sc", 0.9492, 0.0191, 0.6342], ["O", 0.6311, 0.147, 0.4692], ["O", 0.9083, 0.6093, 0.5958], ["O", 0.8007, 0.8265, 0.641], ["Sc", 0.396, 0.8353, 0.7893], ["O", 0.2338, 0.8948, 0.9541], ["O", 0.7045, 0.1469, 0.9663], ["Ta", 0.6942, 0.7722, 0.8449], ["O", 0.7648, 0.2664, 0.8174], ["O", 0.7458, 0.4401, 0.9296], ["Ta", 0.562, 0.903, 0.5301], ["Sc", 0.4103, 0.4167, 0.5221], ["Sc", 0.0402, 0.128, 0.909], ["O", 0.3723, 0.6105, 0.9306], ["O", 0.2629, 0.6107, 0.6765], ["O", 0.2571, 0.0008, 0.7009], ["Sc", 0.5241, 0.2387, 0.8902], ["O", 0.1026, 0.0444, 0.6487], ["O", 0.9453, 0.9981, 0.5758], ["O", 0.6906, 0.2011, 0.8913], ["O", 0.5309, 0.3264, 0.9402], ["Sc", 0.8301, 0.9463, 0.5346], ["O", 0.9205, 0.969, 0.6964], ["Sc", 0.2844, 0.5787, 0.8021], ["O", 0.9799, 0.9893, 0.8862], ["Sc", 0.2983, 0.9247, 0.525], ["Sc", 0.5414, 0.0447, 0.628], ["O", 0.8717, 0.3368, 0.9812], ["O", 0.4149, 0.849, 0.7269], ["Ta", 0.1732, 0.2912, 0.6749], ["O", 0.3748, 0.6702, 0.5998], ["Sc", 0.2079, 0.6446, 0.6231], ["O", 0.8962, 0.913, 0.4793], ["Sc", 0.8176, 0.1488, 0.8551], ["O", 0.2861, 0.7617, 0.5019], ["O", 0.5518, 0.7384, 0.5213], ["O", 0.5397, 0.5007, 0.4868], ["O", 0.3826, 0.0333, 0.616], ["O", 0.5146, 0.0628, 0.9072], ["O", 0.0247, 0.8544, 0.6299], ["O", 0.4745, 0.6314, 0.7418], ["O", 0.6751, 0.9177, 0.493], ["O", 0.299, 0.5462, 0.5261], ["O", 0.5227, 0.1893, 0.8259], ["Sc", 0.452, 0.662, 0.8803], ["O", 0.2539, 0.1806, 0.8091], ["O", 0.244, 0.8106, 0.6456], ["Sc", 0.5125, 0.7446, 0.6998], ["O", 0.5486, 0.0402, 0.561], ["O", 0.5262, 0.2154, 0.6182], ["O", 0.6938, 0.0322, 0.6583], ["O", 0.8896, 0.064, 0.8022], ["O", 0.5398, 0.2707, 0.5312], ["O", 0.9003, 0.1809, 0.6314], ["O", 0.5007, 0.5438, 0.557], ["O", 0.1264, 0.9548, 0.5094], ["O", 0.0718, 0.2078, 0.5488], ["O", 0.8172, 0.617, 0.6687], ["O", 0.2876, 0.9643, 0.7758], ["O", 0.397, 0.4373, 0.6222], ["O", 0.9774, 0.7941, 0.9508], ["O", 0.6516, 0.822, 0.7151], ["Sc", 0.6363, 0.3753, 0.7216], ["Sc", 0.9206, 0.2293, 0.575], ["Sc", 0.933, 0.7227, 0.6379], ["O", 0.4298, 0.798, 0.9733], ["Ta", 0.2418, 0.2884, 0.8482], ["Sc", 0.6775, 0.2986, 0.6205], ["O", 0.7931, 0.1051, 0.5276], ["O", 0.7654, 0.9376, 0.9506], ["O", 0.2176, 0.9458, 0.5798], ["O", 0.1375, 0.223, 0.7209], ["Sc", 0.0033, 0.4767, 0.6229], ["O", 0.6139, 0.4464, 0.6212], ["Sc", 0.6764, 0.0494, 0.9176], ["O", 0.9934, 0.5736, 0.5111], ["O", 0.1978, 0.6663, 0.9784], ["O", 0.5624, 0.5639, 0.9016], ["Sc", 0.1589, 0.3459, 0.5732]]}, "structure_after_r2scan": {"lattice_angstrom": [[12.219, 0.0, 0.0], [0.0, 12.219, 0.0], [0.0, 0.0, 34.497]], "sites_fractional": [["In", 0.0319, 0.9898, 0.4581], ["In", 0.2426, 0.2546, 0.4361], ["In", 0.0052, 0.5399, 0.4436], ["In", 0.2544, 0.7322, 0.4412], ["In", 0.5156, 0.0186, 0.4414], ["In", 0.7342, 0.2271, 0.4377], ["In", 0.4686, 0.4509, 0.4335], ["In", 0.7773, 0.804, 0.4538], ["As", 0.109, 0.3863, 0.3997], ["As", 0.3752, 0.126, 0.3973], ["As", 0.133, 0.875, 0.4024], ["As", 0.3833, 0.6192, 0.3967], ["As", 0.6286, 0.3674, 0.3939], ["As", 0.8889, 0.1123, 0.4046], ["As", 0.6326, 0.8786, 0.3999], ["As", 0.8622, 0.6459, 0.4025], ["In", 0.9937, 0.2461, 0.3566], ["In", 0.2496, 0.9988, 0.3548], ["In", 0.0024, 0.7525, 0.3563], ["In", 0.246, 0.5003, 0.3547], ["In", 0.4986, 0.2466, 0.3519], ["In", 0.7563, 0.0046, 0.3559], ["In", 0.507, 0.7546, 0.3549], ["In", 0.7537, 0.506, 0.355], ["As", 0.125, 0.125, 0.3099], ["As", 0.375, 0.375, 0.3099], ["As", 0.125, 0.625, 0.3099], ["As", 0.375, 0.875, 0.3099], ["As", 0.625, 0.125, 0.3099], ["As", 0.875, 0.375, 0.3099], ["As", 0.625, 0.625, 0.3099], ["As", 0.875, 0.875, 0.3099], ["In", 0.0, 0.0, 0.2656], ["In", 0.25, 0.25, 0.2656], ["In", 0.0, 0.5, 0.2656], ["In", 0.25, 0.75, 0.2656], ["In", 0.5, 0.0, 0.2656], ["In", 0.75, 0.25, 0.2656], ["In", 0.5, 0.5, 0.2656], ["In", 0.75, 0.75, 0.2656], ["As", 0.125, 0.375, 0.2214], ["As", 0.375, 0.125, 0.2214], ["As", 0.125, 0.875, 0.2214], ["As", 0.375, 0.625, 0.2214], ["As", 0.625, 0.375, 0.2214], ["As", 0.875, 0.125, 0.2214], ["As", 0.625, 0.875, 0.2214], ["As", 0.875, 0.625, 0.2214], ["In", 0.0, 0.25, 0.1771], ["In", 0.25, 0.0, 0.1771], ["In", 0.0, 0.75, 0.1771], ["In", 0.25, 0.5, 0.1771], ["In", 0.5, 0.25, 0.1771], ["In", 0.75, 0.0, 0.1771], ["In", 0.5, 0.75, 0.1771], ["In", 0.75, 0.5, 0.1771], ["As", 0.125, 0.125, 0.1328], ["As", 0.375, 0.375, 0.1328], ["As", 0.125, 0.625, 0.1328], ["As", 0.375, 0.875, 0.1328], ["As", 0.625, 0.125, 0.1328], ["As", 0.875, 0.375, 0.1328], ["As", 0.625, 0.625, 0.1328], ["As", 0.875, 0.875, 0.1328], ["In", 0.0004, 0.997, 0.091], ["In", 0.2512, 0.2496, 0.0857], ["In", 0.9946, 0.5012, 0.0869], ["In", 0.2479, 0.7562, 0.0903], ["In", 0.4933, 0.0024, 0.0858], ["In", 0.748, 0.2506, 0.0881], ["In", 0.5085, 0.4905, 0.0891], ["In", 0.7576, 0.7452, 0.0869], ["As", 0.1224, 0.3792, 0.0418], ["As", 0.3602, 0.1225, 0.0336], ["As", 0.121, 0.878, 0.0457], ["As", 0.3808, 0.6288, 0.0532], ["As", 0.6262, 0.3689, 0.0413], ["As", 0.8792, 0.1213, 0.0476], ["As", 0.631, 0.8779, 0.0446], ["As", 0.8745, 0.6163, 0.0363], ["In", 0.9906, 0.2501, 0.0018], ["In", 0.1918, 0.0205, 0.9936], ["In", 0.029, 0.7338, 0.9996], ["In", 0.2531, 0.5206, 0.007], ["In", 0.4708, 0.2795, 0.9964], ["In", 0.7426, 0.0206, 0.0025], ["In", 0.53, 0.7189, 0.0092], ["In", 0.7491, 0.4834, 0.9893], ["Sc", 0.8682, 0.2902, 0.6757], ["O", 0.5895, 0.4337, 0.779], ["O", 0.5759, 0.3723, 0.8561], ["Ta", 0.8196, 0.5687, 0.7202], ["O", 0.4799, 0.3944, 0.6997], ["Sc", 0.481, 0.4969, 0.9492], ["Sc", 0.1209, 0.8529, 0.7714], ["Sc", 0.1346, 0.8779, 0.67], ["Sc", 0.4099, 0.307, 0.6574], ["O", 0.4473, 0.9179, 0.4839], ["Sc", 0.5581, 0.604, 0.7844], ["O", 0.3409, 0.1343, 0.7453], ["O", 0.6064, 0.2336, 0.7536], ["O", 0.502, 0.8655, 0.6412], ["Sc", 0.3564, 0.5249, 0.706], ["Sc", 0.1169, 0.6209, 0.7092], ["Sc", 0.3943, 0.6715, 0.5392], ["O", 0.0217, 0.3631, 0.6686], ["O", 0.3457, 0.2784, 0.8816], ["O", 0.2153, 0.4343, 0.8318], ["O", 0.3841, 0.9511, 0.8333], ["O", 0.0511, 0.0187, 0.7554], ["O", 0.8136, 0.4001, 0.6351], ["O", 0.7408, 0.0008, 0.8693], ["Sc", 0.8858, 0.9162, 0.8339], ["Ta", 0.6573, 0.1943, 0.5234], ["Sc", 0.1705, 0.1289, 0.5173], ["O", 0.8984, 0.7814, 0.551], ["O", 0.4948, 0.0695, 0.6931], ["Ta", 0.868, 0.6349, 0.5375], ["O", 0.0422, 0.6204, 0.6535], ["Sc", 0.6205, 0.5821, 0.5175], ["Ta", 0.3752, 0.9995, 0.7188], ["Ta", 0.8984, 0.0502, 0.7468], ["Sc", 0.641, 0.8089, 0.6147], ["O", 0.7292, 0.2973, 0.4925], ["O", 0.1091, 0.2339, 0.8784], ["O", 0.9662, 0.3483, 0.5804], ["Sc", 0.6668, 0.4901, 0.8786], ["O", 0.8788, 0.1829, 0.7254], ["O", 0.3717, 0.4198, 0.9847], ["O", 0.691, 0.26, 0.6818], ["O", 0.2331, 0.5478, 0.7481], ["O", 0.5484, 0.8058, 0.8784], ["O", 0.278, 0.27, 0.544], ["O", 0.2393, 0.7474, 0.796], ["O", 0.134, 0.4835, 0.5952], ["O", 0.1516, 0.2369, 0.6205], ["O", 0.2634, 0.3897, 0.6856], ["Sc", 0.2279, 0.0845, 0.6265], ["O", 0.742, 0.8555, 0.8058], ["Sc", 0.7384, 0.5379, 0.6147], ["O", 0.7449, 0.5415, 0.5534], ["Sc", 0.8714, 0.8749, 0.9194], ["Sc", 0.428, 0.9236, 0.8854], ["Sc", 0.4138, 0.1512, 0.5545], ["Ta", 0.4767, 0.5483, 0.6136], ["Ta", 0.2927, 0.7586, 0.9481], ["O", 0.7226, 0.247, 0.5719], ["O", 0.3544, 0.3562, 0.4649], ["O", 0.6677, 0.8894, 0.5672], ["Sc", 0.7612, 0.2717, 0.9374], ["O", 0.4122, 0.6054, 0.825], ["Sc", 0.3494, 0.864, 0.6114], ["O", 0.7684, 0.669, 0.4956], ["Sc", 0.7511, 0.9056, 0.6882], ["O", 0.6164, 0.6535, 0.6096], ["O", 0.7057, 0.6167, 0.7513], ["O", 0.1372, 0.6256, 0.4611], ["Ta", 0.608, 0.298, 0.8066], ["O", 0.0735, 0.126, 0.9658], ["O", 0.3231, 0.0672, 0.5185], ["O", 0.4919, 0.9906, 0.7669], ["O", 0.112, 0.7856, 0.7183], ["Sc", 0.6487, 0.1248, 0.7104], ["O", 0.9614, 0.5939, 0.7351], ["Sc", 0.6247, 0.8917, 0.7657], ["O", 0.6709, 0.6215, 0.8375], ["Sc", 0.0616, 0.8744, 0.57], ["O", 0.3278, 0.7901, 0.8944], ["Sc", 0.1805, 0.1211, 0.7611], ["Sc", 0.1559, 0.6221, 0.5203], ["O", 0.7924, 0.4196, 0.7176], ["O", 0.7347, 0.0055, 0.7409], ["O", 0.1322, 0.1448, 0.4621], ["O", 0.1277, 0.7188, 0.5658], ["O", 0.9943, 0.8444, 0.8042], ["O", 0.5912, 0.5789, 0.9826], ["O", 0.8823, 0.1984, 0.9043], ["Sc", 0.3991, 0.0896, 0.8011], ["O", 0.4144, 0.8495, 0.557], ["O", 0.4675, 0.6081, 0.6653], ["O", 0.547, 0.7774, 0.7997], ["O", 0.802, 0.7863, 0.8748], ["O", 0.2958, 0.1899, 0.666], ["Sc", 0.9367, 0.0123, 0.6367], ["O", 0.6153, 0.1337, 0.4674], ["O", 0.896, 0.5993, 0.5949], ["O", 0.787, 0.8254, 0.6401], ["Sc", 0.3757, 0.8337, 0.7882], ["O", 0.2245, 0.8974, 0.9535], ["O", 0.6858, 0.1455, 0.9662], ["Ta", 0.6726, 0.7727, 0.8455], ["O", 0.7502, 0.2684, 0.8182], ["O", 0.7326, 0.4404, 0.9281], ["Ta", 0.5534, 0.8925, 0.5244], ["Sc", 0.3984, 0.4037, 0.521], ["Sc", 0.0222, 0.1226, 0.9088], ["O", 0.3594, 0.6103, 0.9318], ["O", 0.2467, 0.6007, 0.6743], ["O", 0.2851, 0.9732, 0.6754], ["Sc", 0.5077, 0.2392, 0.8901], ["O", 0.0902, 0.036, 0.6524], ["O", 0.9306, 0.9983, 0.5775], ["O", 0.6732, 0.198, 0.8913], ["O", 0.5234, 0.3258, 0.9403], ["Sc", 0.8161, 0.9402, 0.535], ["O", 0.9042, 0.9608, 0.6985], ["Sc", 0.2619, 0.5799, 0.8015], ["O", 0.9623, 0.9832, 0.8858], ["Sc", 0.2846, 0.9119, 0.5236], ["Sc", 0.5266, 0.048, 0.6362], ["O", 0.8602, 0.3358, 0.9793], ["O", 0.3987, 0.8428, 0.7272], ["Ta", 0.1617, 0.2853, 0.6755], ["O", 0.3638, 0.6614, 0.5971], ["Sc", 0.1952, 0.6305, 0.6197], ["O", 0.8945, 0.9068, 0.4803], ["Sc", 0.7996, 0.1462, 0.8549], ["O", 0.2778, 0.7506, 0.5018], ["O", 0.5451, 0.7282, 0.5189], ["O", 0.5211, 0.4909, 0.487], ["O", 0.3865, 0.0471, 0.6044], ["O", 0.4948, 0.0613, 0.9051], ["O", 0.0129, 0.85, 0.6286], ["O", 0.4595, 0.6292, 0.7407], ["O", 0.6785, 0.8982, 0.493], ["O", 0.2924, 0.5362, 0.5262], ["O", 0.5061, 0.1903, 0.8261], ["Sc", 0.4332, 0.6598, 0.8795], ["O", 0.2461, 0.1833, 0.8119], ["O", 0.23, 0.7893, 0.6383], ["Sc", 0.4954, 0.7409, 0.6976], ["O", 0.5528, 0.0571, 0.5395], ["O", 0.5236, 0.2127, 0.6271], ["O", 0.6816, 0.0284, 0.6606], ["O", 0.872, 0.0611, 0.8031], ["O", 0.5149, 0.2718, 0.5344], ["O", 0.8832, 0.1711, 0.6327], ["O", 0.495, 0.5369, 0.5564], ["O", 0.1209, 0.9571, 0.5119], ["O", 0.0529, 0.1873, 0.548], ["O", 0.8043, 0.6173, 0.6685], ["O", 0.2627, 0.9605, 0.766], ["O", 0.3842, 0.4283, 0.6188], ["O", 0.9635, 0.7931, 0.9515], ["O", 0.6334, 0.8165, 0.7145], ["Sc", 0.6244, 0.3738, 0.7219], ["Sc", 0.899, 0.1945, 0.5723], ["Sc", 0.9198, 0.7172, 0.6351], ["O", 0.4202, 0.7989, 0.9717], ["Ta", 0.2257, 0.2917, 0.8508], ["Sc", 0.6689, 0.2958, 0.6227], ["O", 0.7877, 0.0985, 0.5282], ["O", 0.7508, 0.9381, 0.95], ["O", 0.2116, 0.945, 0.5816], ["O", 0.124, 0.22, 0.7222], ["Sc", 0.9845, 0.4635, 0.6199], ["O", 0.6021, 0.4441, 0.6221], ["Sc", 0.657, 0.0464, 0.9168], ["O", 0.983, 0.5671, 0.5102], ["O", 0.1861, 0.6676, 0.9784], ["O", 0.5453, 0.5624, 0.9005], ["Sc", 0.1314, 0.3244, 0.5726]]}, "definitions": "The barrier for holes is the channel's valence edge less the insulator's, and that for electrons is the insulator's conduction edge less the channel's. By our own rule, the glass's valence edge passes over one filled level for every 20 anions, which in oxides usually puts it 0.2 to 0.7 eV under the highest, and with nitrogen can put it further. Its conduction edge passes over up to as many empty levels that are spread over fewer than ten atoms.", "run_times": ["r²SCAN and HSE06 on the channel's crystal in our DFT code (8 atoms): 52 s on 16 vCPUs (AMD EPYC).", "melt, quench and vibrations of the glass with PET-MAD, 5 runs (108 atoms): 968 to 1,028 s each on 4 vCPUs (Intel Xeon).", "r²SCAN relaxation of the glass in our DFT code, 5 runs (108 atoms): 245 to 744 s each on 16 vCPUs (AMD EPYC).", "levels of the glass in our DFT code, once with HSE06 and twice with dielectric-dependent PBE0, 5 runs (108 atoms): 273 to 630 s each on 16 vCPUs (AMD EPYC, Intel Xeon).", "melt and quench of the insulator on the channel with PET-MAD, 10 runs (262 atoms): 671 to 1,793 s each on 16 vCPUs (AMD EPYC, Intel Xeon).", "r²SCAN relaxation of the stack in our DFT code, 10 runs (262 atoms): 370 to 686 s each on 16 vCPUs (AMD EPYC, Intel Xeon).", "melt, quench and vibrations of the glass with PET-MAD, with no result as it passed its time limit: 14,404 s on 4 vCPUs (Intel Xeon)."]}